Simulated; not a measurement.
{"material": "Ni(111) on Li₂O(110) (antifluorite structure)", "family": "metal films on oxides and halides", "design": {"metal": "Ni(111)", "substrate": "Li2O(110)"}, "interface": "Ni(111) on Li₂O(110) (antifluorite structure)", "metal_structure": "fcc", "model": "A clean film on a clean face, at 0 K. It is strained to a common cell with at least six of its atoms to a layer, and never to a smaller one or a multiple of that, even where the two lattices match, so it usually meets the face at many different sites. The work of adhesion is the work to part them, or twice the metal's surface energy if that is less. The contact angle follows from it by the Young–Dupré equation.", "method": "r²SCAN+rVV10 with PAW at 450 eV, in the DFT code. The learned potential PET-MAD searched for the face's reconstruction and the film's placing, and DFT relaxed the lowest that it found, with the ceramic's lower half held and the film's outer layers rigid. There is no dipole correction. Each material's crystal and surface energy, and an insulator's band edges, were calculated once beforehand, and aren't among this design's timed runs.", "check_against_measurements": {"summary": "The work of adhesion was compared with published wetting, mostly read at second hand (Harding 1970, Ogino 1973, Li 1992, Gladkikh 2015, and others). Nearly all is of liquid drops, whose works were divided by 0.78, the median ratio of the liquids' measured tensions to the calculated surface energies. On 46 pairs, changes were 0.73 J/m² off, against 0.84 for predicting none, but changes of substrate alone were no better than predicting none, and Fe, Co and Ni on silica came out about 1 J/m² too low. So the least change is supported only for a change of metal. A single contact angle, fitted to all pairs, does better, at 0.60. Pairs that reacted in the laboratory were left out, though some are allowed here, such as Ti on MgO. The angle was not scored, and the height and the barrier are unchecked. Three pairs that were found later, on Y₂O₃ and BaTiO₃, were missed by 0.4 to 0.6 J/m², and leave those figures nearly as they are. Only 16 of the listed crystals were compared, so the rest are unchecked, as are films of Sb, Bi and compounds.", "properties": {"work of adhesion": {"bar": "missed, with an error in a change of 0.73 J/m² where at most 0.45 was allowed, and 73% of signs right where 80% were needed", "least_change_taken_as_resolved": "0.8 J/m²"}}, "failed": {"a work of adhesion's change between two substrates": "an error in a change of 0.68 J/m², against a bar of 0.45 and 0.60 for predicting no change"}}, "warnings": ["The pair was screened for reactions by a potential with no spin, which can miss this metal's."], "work_of_adhesion_J_per_m2": 1.27, "work_to_part_J_per_m2": 1.27, "work_to_part_before_sides_relax_J_per_m2": 1.72, "work_to_part_by_PET_MAD_J_per_m2": 1.09, "given_back_as_sides_relax_J_per_m2": {"film": 0.34, "ceramic": 0.11}, "contact_angle_degrees": 119, "metal_surface_energy_J_per_m2": 2.47, "ceramic_surface_energy_mean_of_both_faces_J_per_m2": 1.21, "first_layer_above_highest_ceramic_atom_angstrom": 2.13, "first_layer_to_nearest_ceramic_atom": {"Ni–Li": {"least_angstrom": 2.38, "mean_angstrom": 2.49, "film_atoms": 11, "film_atoms_near_the_least": 10, "near_means_within_angstrom": 0.35}, "Ni–O": {"least_angstrom": 2.08, "mean_angstrom": 2.73, "film_atoms": 11, "film_atoms_near_the_least": 4, "near_means_within_angstrom": 0.35}}, "in_the_top_angstrom_of_a_cell_of_the_bare_face": "2 Li and 1 O", "area_angstrom2": 58.9, "film_principal_strains": [0.0472, -0.0179], "angle_as_laid_between_film_shortest_in_plane_bond_and_face_shortest_repeat_degrees": 19.5, "k_mesh": [4, 3, 1], "electron_barrier_with_HSE06_edges_eV": 3.61, "ceramic_HSE06_gap_on_its_mesh_eV": 6.67, "barrier_range_over_the_middle_atoms_eV": 0.24, "barrier_definition": "The bulk's HSE06 conduction edge, lined up on the electrostatic potential at the slab's middle atoms, less the slab's r²SCAN+rVV10 Fermi level. The range is the span of those atoms' line-ups. That span is between single sites of a thin, relaxed slab, and isn't the mean's error. In 173 test designs the innermost atoms alone moved the mean by at most about 0.25 eV.", "bulk_HSE06_and_r2SCAN_edges_seconds_on_16_CPUs": 6, "structure_relaxed_by_PET_MAD": {"cell_angstrom": [[6.452, 0.0, 0.0], [0.0, 9.124, 0.0], [0.0, 0.0, 27.173]], "elements": ["Li", "Li", "Li", "Li", "Li", "Li", "Li", "Li", "O", "O", "O", "O", "Li", "Li", "Li", "Li", "O", "O", "O", "O", "Li", "Li", "Li", "Li", "Li", "Li", "Li", "Li", "Li", "Li", "Li", "Li", "O", "O", "O", "O", "Li", "Li", "Li", "Li", "Li", "Li", "Li", "Li", "O", "O", "O", "O", "Li", "Li", "Li", "Li", "Li", "Li", "Li", "Li", "O", "O", "O", "O", "Li", "Li", "Li", "Li", "O", "O", "O", "O", "Li", "Li", "Li", "Li", "Ni", "Ni", "Ni", "Ni", "Ni", "Ni", "Ni", "Ni", "Ni", "Ni", "Ni", "Ni", "Ni", "Ni", "Ni", "Ni", "Ni", "Ni", "Ni", "Ni", "Ni", "Ni", "Ni", "Ni", "Ni", "Ni", "Ni", "Ni", "Ni", "Ni", "Ni", "Ni", "Ni", "Ni", "Ni", "Ni", "Ni", "Ni", "Ni", "Ni", "Ni", "Ni", "Ni", "Ni"], "positions_angstrom": [[1.613, 1.026, 5.5], [1.613, 5.588, 5.5], [4.839, 1.026, 5.5], [4.839, 5.588, 5.5], [1.613, 3.53, 5.501], [1.613, 8.092, 5.501], [4.838, 3.53, 5.501], [4.838, 8.092, 5.501], [0.001, 9.121, 5.582], [0.001, 4.559, 5.582], [3.227, 9.121, 5.582], [3.227, 4.559, 5.582], [6.45, 3.417, 7.095], [6.45, 7.979, 7.095], [3.225, 3.417, 7.095], [3.225, 7.979, 7.095], [1.613, 2.279, 7.055], [1.613, 6.841, 7.055], [4.839, 2.279, 7.055], [4.839, 6.841, 7.055], [0.0, 1.14, 7.096], [0.0, 5.702, 7.096], [3.226, 1.14, 7.096], [3.226, 5.702, 7.096], [1.613, 1.14, 8.714], [1.613, 5.702, 8.714], [4.839, 1.14, 8.714], [4.839, 5.702, 8.714], [1.613, 3.421, 8.714], [1.613, 7.983, 8.714], [4.839, 3.421, 8.714], [4.839, 7.983, 8.714], [0.0, 0.0, 8.714], [0.0, 4.562, 8.714], [3.226, 0.0, 8.714], [3.226, 4.562, 8.714], [-0.0, 3.422, 10.308], [0.0, 7.987, 10.324], [3.224, 3.417, 10.306], [3.226, 7.984, 10.322], [0.003, 1.14, 10.321], [0.002, 5.708, 10.308], [3.224, 1.137, 10.324], [3.223, 5.703, 10.31], [1.613, 2.274, 10.344], [1.616, 6.848, 10.344], [4.84, 2.267, 10.341], [4.839, 6.856, 10.343], [1.616, 1.144, 11.955], [1.609, 5.664, 11.917], [4.844, 1.125, 11.951], [4.845, 5.684, 11.895], [1.617, 3.457, 11.912], [1.613, 7.978, 11.949], [4.829, 3.438, 11.893], [4.838, 7.996, 11.96], [0.014, -0.005, 12.013], [-0.013, 4.578, 11.929], [3.218, 0.001, 12.012], [3.24, 4.541, 11.93], [6.407, 3.459, 13.474], [6.46, 7.968, 13.619], [3.239, 3.353, 13.561], [3.214, 7.877, 13.576], [1.586, 2.412, 13.527], [1.641, 6.701, 13.528], [4.876, 2.312, 13.504], [4.799, 6.807, 13.512], [0.01, 1.243, 13.572], [-0.021, 5.767, 13.567], [3.236, 1.151, 13.614], [3.27, 5.658, 13.484], [5.997, 4.844, 15.812], [10.06, 4.207, 15.835], [7.805, 3.17, 15.432], [6.609, 7.488, 15.943], [4.416, 6.662, 15.481], [8.305, 5.935, 15.437], [7.162, 9.889, 15.858], [4.843, 9.122, 15.762], [8.951, 8.307, 15.866], [5.246, 11.568, 15.474], [9.487, 10.711, 15.939], [7.553, 4.717, 17.556], [5.099, 3.844, 17.715], [9.216, 3.06, 17.74], [8.061, 7.161, 17.748], [5.701, 6.301, 17.729], [9.836, 5.611, 17.642], [8.627, 9.665, 17.802], [6.286, 8.866, 17.782], [10.436, 8.002, 17.693], [6.892, 11.416, 17.629], [4.579, 10.539, 17.707], [8.916, 4.443, 19.672], [6.57, 3.613, 19.672], [4.224, 2.784, 19.672], [9.502, 6.931, 19.672], [7.156, 6.102, 19.672], [4.81, 5.272, 19.672], [10.089, 9.419, 19.672], [7.743, 8.59, 19.672], [5.397, 7.76, 19.672], [8.329, 11.078, 19.672], [5.983, 10.249, 19.672], [6.179, 4.996, 21.673], [10.284, 4.166, 21.673], [7.938, 3.337, 21.673], [6.765, 7.484, 21.673], [4.419, 6.655, 21.673], [8.525, 5.825, 21.673], [7.352, 9.972, 21.673], [5.006, 9.143, 21.673], [9.111, 8.314, 21.673], [5.592, 11.631, 21.673], [9.698, 10.802, 21.673]]}, "structure_relaxed_by_DFT": {"cell_angstrom": [[6.452, 0.0, 0.0], [0.0, 9.124, 0.0], [0.0, 0.0, 27.173]], "elements": ["Li", "Li", "Li", "Li", "Li", "Li", "Li", "Li", "O", "O", "O", "O", "Li", "Li", "Li", "Li", "O", "O", "O", "O", "Li", "Li", "Li", "Li", "Li", "Li", "Li", "Li", "Li", "Li", "Li", "Li", "O", "O", "O", "O", "Li", "Li", "Li", "Li", "Li", "Li", "Li", "Li", "O", "O", "O", "O", "Li", "Li", "Li", "Li", "Li", "Li", "Li", "Li", "O", "O", "O", "O", "Li", "Li", "Li", "Li", "O", "O", "O", "O", "Li", "Li", "Li", "Li", "Ni", "Ni", "Ni", "Ni", "Ni", "Ni", "Ni", "Ni", "Ni", "Ni", "Ni", "Ni", "Ni", "Ni", "Ni", "Ni", "Ni", "Ni", "Ni", "Ni", "Ni", "Ni", "Ni", "Ni", "Ni", "Ni", "Ni", "Ni", "Ni", "Ni", "Ni", "Ni", "Ni", "Ni", "Ni", "Ni", "Ni", "Ni", "Ni", "Ni", "Ni", "Ni", "Ni", "Ni"], "positions_angstrom": [[1.613, 1.026, 5.5], [1.613, 5.588, 5.5], [4.839, 1.026, 5.5], [4.839, 5.588, 5.5], [1.613, 3.53, 5.501], [1.613, 8.092, 5.501], [4.838, 3.53, 5.501], [4.838, 8.092, 5.501], [0.001, 9.121, 5.582], [0.001, 4.559, 5.582], [3.227, 9.121, 5.582], [3.227, 4.559, 5.582], [6.45, 3.417, 7.095], [6.45, 7.979, 7.095], [3.225, 3.417, 7.095], [3.225, 7.979, 7.095], [1.613, 2.279, 7.055], [1.613, 6.841, 7.055], [4.839, 2.279, 7.055], [4.839, 6.841, 7.055], [0.0, 1.14, 7.096], [0.0, 5.702, 7.096], [3.226, 1.14, 7.096], [3.226, 5.702, 7.096], [1.613, 1.14, 8.714], [1.613, 5.702, 8.714], [4.839, 1.14, 8.714], [4.839, 5.702, 8.714], [1.613, 3.421, 8.714], [1.613, 7.983, 8.714], [4.839, 3.421, 8.714], [4.839, 7.983, 8.714], [0.0, 0.0, 8.714], [0.0, 4.562, 8.714], [3.226, 0.0, 8.714], [3.226, 4.562, 8.714], [0.006, 3.42, 10.316], [0.005, 7.986, 10.332], [3.229, 3.414, 10.31], [3.224, 7.984, 10.329], [0.01, 1.137, 10.329], [0.005, 5.707, 10.311], [3.228, 1.135, 10.332], [3.227, 5.701, 10.318], [1.618, 2.276, 10.325], [1.616, 6.846, 10.327], [4.844, 2.269, 10.317], [4.841, 6.853, 10.316], [1.626, 1.149, 11.963], [1.607, 5.667, 11.924], [4.86, 1.128, 11.947], [4.855, 5.688, 11.897], [1.633, 3.453, 11.919], [1.616, 7.971, 11.964], [4.839, 3.432, 11.894], [4.834, 7.99, 11.946], [0.018, -0.007, 11.984], [-0.004, 4.575, 11.915], [3.224, 0.002, 11.985], [3.246, 4.544, 11.915], [6.426, 3.442, 13.466], [6.436, 7.956, 13.587], [3.27, 3.356, 13.557], [3.22, 7.884, 13.564], [1.612, 2.4, 13.508], [1.636, 6.72, 13.52], [4.9, 2.304, 13.465], [4.802, 6.81, 13.461], [0.028, 1.232, 13.565], [-0.018, 5.76, 13.57], [3.266, 1.161, 13.589], [3.27, 5.672, 13.472], [6.036, 4.866, 15.828], [10.109, 4.199, 15.834], [7.833, 3.218, 15.456], [6.642, 7.494, 15.909], [4.417, 6.661, 15.495], [8.358, 5.909, 15.481], [7.192, 9.88, 15.846], [4.872, 9.12, 15.793], [8.986, 8.316, 15.853], [5.308, 11.571, 15.503], [9.506, 10.724, 15.915], [7.516, 4.7, 17.629], [5.11, 3.86, 17.737], [9.229, 3.062, 17.748], [8.066, 7.176, 17.758], [5.714, 6.329, 17.735], [9.825, 5.587, 17.67], [8.629, 9.676, 17.808], [6.281, 8.859, 17.786], [10.412, 7.996, 17.715], [6.886, 11.389, 17.651], [4.556, 10.538, 17.732], [8.886, 4.446, 19.706], [6.54, 3.617, 19.706], [4.194, 2.788, 19.706], [9.473, 6.935, 19.706], [7.127, 6.105, 19.706], [4.781, 5.276, 19.706], [10.06, 9.423, 19.706], [7.714, 8.594, 19.706], [5.368, 7.764, 19.706], [8.3, 11.082, 19.706], [5.954, 10.252, 19.706], [6.15, 4.999, 21.708], [10.255, 4.17, 21.708], [7.909, 3.34, 21.708], [6.736, 7.488, 21.708], [4.39, 6.658, 21.708], [8.496, 5.829, 21.708], [7.322, 9.976, 21.708], [4.976, 9.147, 21.708], [9.082, 8.317, 21.708], [5.563, 11.635, 21.708], [9.668, 10.805, 21.708]]}, "run_times": ["search of a film's placings with PET-MAD (116 atoms): 105 s on 16 vCPUs (AMD EPYC).", "r²SCAN+rVV10 relaxation of a slab (116 atoms): 166 s on 60 vCPUs (Intel Xeon).", "r²SCAN+rVV10 relaxation of a slab, 4 runs (44 to 72 atoms): 73 to 551 s each on 16 vCPUs (AMD EPYC, Intel Xeon).", "r²SCAN+rVV10 levels of a slab (116 atoms): 86 s on 60 vCPUs (Intel Xeon)."]}